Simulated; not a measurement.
{"formula": "Sc2IrGa2", "space_group": "P4/mbm", "property": "relaxed structure and formation energy", "method": {"name": "r²SCAN", "program": "dft", "known_error": "On alloys and other crystals with few anions or none in our tests, it missed measured formation enthalpies by 0.05 eV per atom and volumes by 1.5% on average. Its competing phases and elements may have used any of our builds. Put on one zero, their energies agreed within 0.13 meV per atom in nine of ten, but about one magnetic run in fifty ended in another state."}, "notes": ["A learned potential took the relaxation's first steps, and DFT finished it. No distortion of lower symmetry was looked for, except any that an order of spins or orbitals brings, so the crystal may be unstable against one.", "The values with spin–orbit coupling rest on a further run, with no atom moved. All the others leave it out.", "The hull is built from a list of measured and predicted phases of these elements, in the same method. Most of those were relaxed by a learned potential and then loosely by DFT, which in a few left the potential's cell as it was.", "In our tests the cohesive energies of 22 transition metals missed by 0.4 eV per atom on average, and a compound carries its elements' errors in proportion.", "The states at the Fermi level are averaged over about 0.1 eV.", "The formation energy is relative to hcp Sc (ferromagnetic in r²SCAN, unlike the real metal; the moments lower that metal by about 40 meV per Sc atom), fcc Ir and α-Ga.", "Our list of phases has no other structure of this formula, so none was compared."], "values": {"formation_energy_eV_per_atom": -0.797, "energy_above_hull_meV_per_atom": 80, "cohesive_energy_eV_per_atom": 4.97, "band_gap_eV": 0.0, "states_at_fermi_level_per_eV_per_atom": 0.48, "unenhanced_sommerfeld_coefficient_mJ_per_K2_per_mol_of_atoms": 1.13, "density_g_per_cm3": 8.08, "volume_Å3_per_atom": 17.33, "magnetic_order": "none", "formation_energy_with_spin_orbit_eV_per_atom": -0.793, "band_gap_with_spin_orbit_eV": 0.0, "states_at_fermi_level_with_spin_orbit_per_eV_per_atom": 0.5, "dimensions_of_bonding": 3, "is_polar": false, "nearest_neighbours_Å": {"Ga–Ga": 2.48, "Ir–Ga": 2.61, "Sc–Ga": 2.67}, "neighbours": {"Sc": "6 Ga (2 at 2.67 and 4 at 2.84 Å), 4 Ir at 3.14 Å and 5 Sc (1 at 3.30 and 4 at 3.49 Å)", "Ir": "4 Ga at 2.61 Å and 8 Sc at 3.14 Å [cuboctahedron]", "Ga": "1 Ga at 2.48 Å, 2 Ir at 2.61 Å and 6 Sc (2 at 2.67 and 4 at 2.84 Å)"}, "shortest_distances_of_other_pairs_Å": {"Ir–Ir": 3.89}, "lowest_mixture_of_other_formulas": [{"formula": "Sc3IrGa5", "space_group": "P-62m", "share_of_atoms": 0.6, "formation_energy_eV_per_atom": -0.812, "structure_is_by_analogy": true}, {"formula": "ScIr", "space_group": "Pm-3m", "share_of_atoms": 0.267, "formation_energy_eV_per_atom": -1.122, "structure_is_from": "the Materials Project"}, {"formula": "ScGa", "space_group": "Cmcm", "share_of_atoms": 0.133, "formation_energy_eV_per_atom": -0.683, "structure_is_from": "the Materials Project"}], "energy_above_that_mixture_meV_per_atom": 80}, "structure": {"cell": {"a": 6.677, "c": 3.888}, "sites": [["Sc", "4g", 0.1748, 0.6748, 0], ["Ir", "2b", 0, 0, 0.5], ["Ga", "4h", 0.3688, 0.8688, 0.5]], "relaxed_in": "r²SCAN", "before_relaxation": {"source": "a calculated one from the Alexandria database", "space_group": "P4/mbm", "cell": {"a": 6.715, "c": 3.915}, "sites": [["Sc", "4g", 0.1745, 0.6745, 0], ["Ir", "2b", 0, 0, 0.5], ["Ga", "4h", 0.3684, 0.8684, 0.5]]}}, "notes_on_the_results": {"notes": ["No lower state came from starting with parallel or opposed spins."]}, "run_times": {"relaxation_and_ground_state": ["The learned potential PET-MAD, first guess at the structure, which DFT may not use (10 atoms): 12 s on 4 vCPUs (AMD EPYC).", "r²SCAN single point, 11 runs: from 6 s (10 atoms, 192 k-points, light settings) to 31 s (20 atoms, 96 k-points, spin-polarised, light settings) on 4 vCPUs, summing to 2.9 min.", "r²SCAN single point (20 atoms, 96 k-points, spin-polarised, light settings): 18 s on 16 vCPUs (AMD EPYC).", "r²SCAN relaxation (10 atoms, 216 k-points, 6 steps): 22 s on 4 vCPUs (Intel Xeon).", "r²SCAN single point with band energies (10 atoms, 250 k-points, bands at 148 k-points): 9 s on 16 vCPUs (AMD EPYC).", "r²SCAN single point with density of states (10 atoms, 108 k-points, 864-point k-mesh for the density of states): 15 s on 4 vCPUs (Intel Xeon).", "r²SCAN+SOC single point with density of states (10 atoms, 108 k-points, 864-point k-mesh for the density of states): 16 s on 16 vCPUs (AMD EPYC).", "Together these used 26 vCPU-minutes."]}}